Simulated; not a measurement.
{"formula": "C6H24I2N4O2", "space_group": "P2_1/c", "property": "refractive index and optical absorption", "method": {"name": "r²SCAN+rVV10 by independent particles, moved to HSE06's gap, without excitons, local fields, phonons or spin–orbit coupling", "program": "dft", "known_error": "In our tests on three crystals of molecules or rare-gas atoms the refractive index was 6 to 9% too high, partly because their relaxed cells are denser than the measured ones."}, "notes": ["If p, d or f levels of I form a band edge, spin–orbit coupling mixes them, which can brighten a weak or forbidden transition, though not one that parity forbids, and can shrink the spread between polarisations.", "The onsets rest on HSE06's gap, which is too narrow in such crystals, and leave out excitons, which lower a real edge and so take back much of that error, or reverse it. In our two tests, that gap lay 0.3 and 0.4 eV above the measured edge of absorption.", "The remaining notes are on the crystal's structure and ground state.", "In a crystal of molecules, the gap in r²SCAN+rVV10 was typically 35 to 45% narrower than by G₀W₀ in our tests.", "With spin–orbit coupling a gap in r²SCAN+rVV10 is usually too narrow, so it needn't be nearer the real one than the gap without."], "caution": "Some of these results are doubtful; see the notes after them.", "structure": {"cell": {"a": 4.644, "b": 11.285, "c": 13.63, "beta": 90.93}, "sites": [["C", "4e", 0.0824, 0.0988, 0.1975], ["C", "4e", 0.0961, 0.5149, 0.0437], ["C", "4e", 0.1009, 0.5744, 0.2137], ["H", "4e", -0.0129, 0.652, 0.4478], ["H", "4e", 0.2011, 0.0199, 0.1751], ["H", "4e", 0.214, 0.1073, 0.3866], ["H", "4e", 0.2333, 0.1713, 0.2118], ["H", "4e", 0.2471, 0.568, 0.4046], ["H", "4e", 0.2512, 0.5022, 0.2305], ["H", "4e", 0.2273, 0.6538, 0.1958], ["H", "4e", 0.2216, 0.713, 0.3679], ["H", "4e", 0.24, 0.0594, 0.561], ["H", "4e", 0.2318, 0.592, 0.0266], ["H", "4e", 0.2662, 0.5868, 0.8424], ["H", "4e", 0.4161, 0.6617, 0.7589], ["O", "4e", 0.3711, 0.6635, 0.8284], ["N", "4e", 0.0798, 0.038, 0.3698], ["N", "4e", 0.1068, 0.6353, 0.3859], ["I", "4e", 0.3759, 0.1641, 0.9169]], "relaxed_in": "r²SCAN+rVV10", "starting_structure": "a measured one from the Crystallography Open Database"}, "values": {"refractive_index_at_long_wavelengths": 1.69, "electronic_permittivity": 2.86, "refractive_index_at_589_nm": 1.72, "refractive_index_at_589_nm_by_polarisation": {"at 36° from a": 1.68, "along b": 1.73, "at 35° from c": 1.74}, "birefringence_at_long_wavelengths": 0.057, "birefringence_at_589_nm": 0.061, "abbe_number": 38, "onset_of_direct_absorption_at_1_per_μm_eV": 5.53, "onset_above_band_gap_eV": 0.05, "onset_of_direct_absorption_at_10_per_μm_eV": 6.17, "direct_absorption_at_589_nm_per_μm": 0, "efficiency_of_an_ideal_solar_cell_0.5_μm_thick_by_direct_absorption_percent": 0.0}, "ground_state": {"method": "r²SCAN+rVV10", "program": "dft", "energy_above_hull_meV_per_atom": 77, "magnetic_order": "none"}, "notes_on_the_results": {"notes": ["Every transition is moved up by 0.71 eV, which makes the least direct gap 5.47 eV, as in HSE06. That is also its band gap.", "The transition across r²SCAN+rVV10's least direct gap, at Γ, is forbidden or nearly so: its Kane energy 2|p|²/m is under 0.01 eV. The first transition at that point whose mean Kane energy is 1 eV or more lies 0.05 eV higher.", "Some polarisation reaches 1 per μm at 5.50 eV, and at 6.00 eV all of them do, a spread of 0.50 eV. The first polarisation lies nearly perpendicular to the bc plane and the last along c, 82° apart.", "Up to 12 eV, the mean ε₂, smoothed by 0.1 eV, has a peak of 4.0 at 7.7 eV.", "Spin–orbit coupling, which is left out, narrows the least direct gap by 0.17 eV, and may move the onsets by as much.", "The remaining notes are on the crystal's structure and ground state.", "Its volume ends 5% smaller than in the measured structure from which it began. The calculation leaves out thermal and zero-point expansion."]}, "run_times": {"this_property": ["HSE06 single point with band energies (76 atoms, 8 k-points, bands at 4 k-points): 35 s on 32 vCPUs (Intel Xeon).", "r²SCAN+rVV10 single point with independent-particle optics (76 atoms, 24 k-points, 291 bands, k·p interpolation between the k-points): 75 s on 16 vCPUs (Intel Xeon).", "r²SCAN+rVV10 single point with independent-particle optics (76 atoms, 24 k-points, 1 k-point for the optics, 121 empty bands): 89 s on 16 vCPUs (Intel Xeon).", "Together these used 62 vCPU-minutes."]}}